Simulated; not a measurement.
{"film": "amorphous InGaZnO₄ (cooled at 270 K/ps)", "defect": "one added H", "method": "Plane-wave PAW DFT in VASP 6.6.1, with the potentials In_d, Ga_d_GW, Zn, O and H, at 450 eV, in a periodic amorphous cell of about 72 metal atoms, made self-consistent at the one k-point (¼, ¼, ¼). Each run begins with a rough one in PBEsol, which in a charged cell gives a BRMIX warning, as it starts from neutral atoms. Every run is a single point at a structure that r²SCAN relaxed in our DFT code, in a cell that a learned potential had quenched. A defect's structure is a minimum from a search about one site. It needn't be the lowest there, nor its charge the stable one. The cell has one defect for about 100 O, and a uniform background cancels any charge. Its O are matched to the perfect film's by the least movement, which also names any vacant site, and a distance from the defect is from the nearest of that site and its H. r²SCAN and LAK are meta-GGAs, and HSE06 is a screened hybrid. A shift is a core electron's binding energy, as XPS sees it, less its element's mean in the perfect cell. An initial-state shift has no hole, and is that of the depth of r²SCAN's 1s level, for the metals too. A shift with the hole comes from the cost in total energy of taking an electron from one atom's O 1s, In 3d, Ga 2p or Zn 2p shell and out of the cell, while the valence electrons relax, without spin, and the atoms and the other core electrons are held. That cost less the 1s level's depth is set against its mean over eight O, or two atoms of that metal, drawn at random from the perfect cell, and the difference is added to the initial-state shift. A defect's cell is aligned with the perfect one on the levels of the half of the atoms that lie furthest from the defect. The atoms described are any hydroxyl's O, the nearest metal to any H on metal and, where electrons are trapped, the nearby metal or pair of metals whose spheres gain most s electrons in r²SCAN. Beside an H, those must also match the metals that hold the electrons in our DFT code. If that leaves no O or no metal, the most changed one is added, which is that within 4 Å whose 1s level the defect moves most, up or down. In, Ga and Zn count as bonded to O within 2.65, 2.35 and 2.5 Å, and to H within 2.45, 2.2 and 2.25, and H to O within 1.3.", "film's_making": "The film is modelled by 8 cubic, periodic and stoichiometric cells of 168 atoms, with no surface and no hydrogen of their own. A learned potential cooled each from a melt, at 270 K/ps from 1,900 to 700 K, at no pressure. r²SCAN relaxed the cells to zero pressure, though a cube keeps a shear stress of about 1 GPa, and aged them: it put a vacancy (neutral, and +2) or a proton at each O, or a hydride beside each metal atom, relaxed, undid that and relaxed again, and kept any form that was over 0.04 eV lower with no O–O or metal–metal bond. A wider search can still find lower ones. A sputtered or ALD film isn't made so, and its structure may differ.", "known_errors": "An initial-state shift can have the wrong sign beside a defect: in our first 450 or so defects, r²SCAN's hole added 0.4 to 1.0 eV at a hydroxyl, and took 0.3 to 1.0 eV from a metal with trapped electrons, 0.2 ± 0.1 from a hydride's metal and 0.1 ± 0.2 from an O beside a vacancy. Beside a charged defect that was alone, with no free carriers, the shifts would be roughly 0.2 eV higher for each positive charge and lower for each negative one, which can be 100% of them, and that isn't added. The few drawn atoms leave the zero of the shifts with a hole unsure by about 0.04 eV, or 8% of a shift of 0.5 eV. In five defects' cells, a cutoff of 600 eV or four k-points moved r²SCAN's shifts by at most 0.01 eV, or 2% of their mean size. Between gases, such shifts were within about 5% of those of PySCF with all electrons, though each metal had only two or three gases. No larger cell was tried, and no second code has repeated a film.", "lab_check": "Against hydroxyls' measured O 1s shifts in eight crystalline hydroxides and oxyhydroxides, r²SCAN's were 14% (0.16 eV) off on average, mostly too small, which passes our bar of 25%. LAK's and HSE06's were 12% off. In amorphous InGaZnO₄, ZnGa₂O₄ and ZnAl₂O₄, seven separations of O 1s from a metal's line, less the same in that metal's own oxide, were 92% (0.23 eV) off in r²SCAN, which misses that bar, though the sources themselves scatter by 0.1 to 0.3 eV. The shifts of metal–metal bonds in GaSe and InSe had the right sign and were 33% too small, but are too few for a test. No shift at a vacancy or a hydride was checked.", "series": "XPS shifts: added H atoms in amorphous InGaZnO₄ (cooled at 270 K/ps)", "cell": {"name": "cell 8, site 156", "atoms_with_no_defect": "In24 Ga24 Zn24 O96", "side_Å": 12.96, "film's_density_g/cm³": 5.75}, "charge": "−1", "hydrogen_is": "a hydroxyl", "atoms_within_4_Å_of_the_defect_or_described_below,_by_their_numbers_in_this_cell,_xyz_in_Å": "H 168: 0.00 0.00 0.00; O 111: -0.24 -0.85 -0.41; O 74: 1.28 1.61 0.30; Zn 65: 0.84 -1.21 -2.06; Ga 41: -1.93 -1.50 -1.35; In 16: -0.03 -2.77 0.76; Zn 66: -0.10 2.96 -0.16; O 112: -2.31 0.22 -1.91; O 103: 1.83 -1.98 1.38; O 87: 0.40 1.26 -2.75; Ga 42: 2.87 1.04 -0.40; O 144: 2.69 -0.53 -1.46; O 156: -1.20 -1.78 2.36; Ga 29: -1.39 1.61 -2.62; Ga 44: 2.78 -1.97 -0.18; Zn 71: 1.58 2.22 2.18; O 147: 1.53 -2.99 -1.08; O 122: -0.41 3.10 1.76; O 130: -1.75 -3.15 -0.34; O 167: -1.64 2.95 -1.33; O 110: 1.93 0.43 3.05; O 104: -0.73 -2.35 -2.68; O 145: -3.44 -1.20 -0.01; Ga 35: 2.06 -1.35 3.10; Zn 55: -3.07 -1.73 1.81; Zn 48: -2.23 2.45 2.19; In 6: -1.37 -0.11 3.79", "about_this_form": ["Its H is bonded as at charge +1, and metals nearby trap the two further electrons. Except in Ga-rich films with no In, such forms nearly always lie over their site's form at +1 in HSE06, even with the Fermi level at the conduction edge.", "The film doesn't go back once this defect is undone, so its changes include a lasting rearrangement."], "atoms": [{"line": "O 1s of atom 111", "is": "a hydroxyl's O", "neighbours_(and_how_many_O_each_metal_has)": "Zn at 2.00 Å (5 O), Ga at 2.05 Å (6 O), In at 2.25 Å (6 O); H at 0.975 Å", "from_the_defect_Å": 0.97, "in_the_perfect_film": "Ga at 1.91 Å (6 O), Zn at 1.94 Å (5 O), In at 2.05 Å (5 O)", "moved_from_there_Å": 0.32, "initial-state_shift_in_r²SCAN_eV": 0.59, "of_which_the_change_from_the_perfect_film_eV": 1.22, "shift_with_the_hole_eV": {"r²SCAN": 1.53, "LAK": 1.63, "HSE06": 1.5}}, {"line": "In 3d of atom 6", "is": "a metal with a share of the trapped electrons", "neighbours": "O at 2.20, 2.23 and 2.25 Å; nearest metal Zn at 2.69 Å", "from_the_defect_Å": 4.03, "in_the_perfect_film": "O at 2.05, 2.09, 2.14, 2.14 and 2.41 Å; nearest metal Ga at 3.08 Å", "moved_from_there_Å": 2.48, "s_electrons_gained_in_r²SCAN": 0.27, "initial-state_shift_in_r²SCAN_eV": 0.26, "of_which_the_change_from_the_perfect_film_eV": 0.31, "shift_with_the_hole_eV": {"r²SCAN": -0.23, "LAK": -0.25, "HSE06": -0.28}}], "other_atoms_within_4_Å": {"columns": "the atom (and its neighbours), its distance from the defect in Å, its initial-state shift in r²SCAN, and the change in that from the perfect film, in eV", "rows": ["O 74 (GaZn2, was InGaZn2) 2.08 -0.22 -0.56", "Zn 65 (5 O) 2.53 -0.38 -0.07", "Ga 41 (6 O) 2.80 -0.23 0.29", "In 16 (6 O) 2.87 -0.27 -0.26", "Zn 66 (4 O) 2.97 0.10 -0.30", "O 112 (InGa2) 3.01 -0.22 0.15", "O 103 (InGa2) 3.04 0.00 -0.04", "O 87 (In2Ga, was In2GaZn) 3.05 0.17 -0.21", "Ga 42 (4 O) 3.08 -0.10 -0.14", "O 144 (Ga3Zn) 3.10 0.56 -0.13", "O 156 (In2Zn2) 3.19 -0.40 0.28", "Ga 29 (4 O) 3.38 -0.05 -0.01", "Ga 44 (4 O) 3.41 0.15 0.06", "Zn 71 (5 O, was 4 O) 3.49 -0.52 -0.75", "O 147 (InGaZn2, was InGaZn) 3.53 -0.07 0.01", "O 122 (GaZn3) 3.59 0.30 0.11", "O 130 (In2Ga, was In2GaZn) 3.62 -0.52 -0.26", "O 167 (InGaZn) 3.63 -0.12 -0.04", "O 110 (GaZn2, was InGaZn) 3.63 -0.82 -0.88", "O 104 (In2GaZn) 3.64 -0.42 0.14", "O 145 (In2GaZn) 3.64 0.04 0.07", "Ga 35 (4 O) 3.96 -0.42 -0.20", "Zn 55 (4 O) 3.97 -0.18 -0.14", "Zn 48 (3 O, was 4 O) 3.97 0.83 0.76"]}, "initial-state_shifts_in_r²SCAN_of_the_cell's_95_O_other_than_a_hydroxyl's": {"mean_change_from_the_perfect_film_of_the_13_within_4_Å_eV": -0.1, "greatest_eV": {"here": 0.87, "at_the_same_sites_in_the_perfect_film": 0.92}, "number_over_+0.8_eV": {"here": 1, "at_the_same_sites_in_the_perfect_film": 5}}, "rough_addition_to_the_shifts_beside_the_defect_if_it_were_alone,_with_no_background_or_free_carriers,_as_a_point_charge_in_the_film's_calculated_static_permittivity_eV": -0.21, "mean_seconds_for_one_hole_on_16_vCPUs,_with_the_last_two_starting_from_r²SCAN's_orbitals": {"the start in PBEsol": 370, "r²SCAN": 578, "LAK": 676, "HSE06": 2994}, "run_times": ["r²SCAN ground state, with core levels and field gradients, in VASP, 2 runs (168 to 169 atoms): 765 to 773 s each on 16 vCPUs (Intel Xeon).", "single points with a core hole in r²SCAN, then LAK, then HSE06, in VASP, 2 runs (169 atoms): 4,142 to 5,096 s each on 16 vCPUs (AMD EPYC, Intel Xeon).", "LAK ground state, with core levels and field gradients, in VASP (169 atoms): 769 s on 16 vCPUs (AMD EPYC).", "HSE06 ground state, with core levels and field gradients, in VASP (169 atoms): 3,222 s on 16 vCPUs (Intel Xeon)."]}